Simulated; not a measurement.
{"formula": "Ca5YIn6", "space_group": "Immm", "property": "plasma frequency and Fermi velocity", "method": {"name": "r²SCAN", "program": "The DFT code and BoltzTraP2 26.3.1", "known_error": "In our tests on 28 metals, its plasma frequencies missed the measured ones by 13% in the median and were mostly too high, most of all in the magnets Fe and FeSn, at 1.7 and 2.6 times the measured."}, "notes": ["The sums over the Fermi surface are at 300 K, without spin–orbit coupling. The plasma frequency is Drude's, unscreened. All electrons are taken to have one mean free path λ, which isn't calculated. Correlations that make electrons heavier are left out."], "caution": "Some of these results are doubtful; see the notes after them.", "structure": {"cell": {"a": 5.404, "b": 7.647, "c": 16.213}, "sites": [["Ca", "2a", 0, 0, 0], ["Ca", "4i", 0, 0, 0.3288], ["Ca", "4j", 0.5, 0, 0.1656], ["Y", "2d", 0.5, 0, 0.5], ["In", "4h", 0, 0.2436, 0.5], ["In", "8l", 0, 0.2543, 0.1639]], "relaxed_in": "r²SCAN", "starting_structure": "a calculated one from the Alexandria database"}, "values": {"plasma_frequency_eV": 4.93, "rms_fermi_velocity_1e5_m_per_s": 7.62, "resistivity_times_mean_free_path_1e-16_ohm_m2": 16.1, "lowest_plasma_frequency_eV": 4.66, "highest_plasma_frequency_eV": 5.19, "resistivity_times_mean_free_path_along_best_axis_1e-16_ohm_m2": 14.8, "resistivity_times_mean_free_path_along_worst_axis_1e-16_ohm_m2": 17.3}, "ground_state": {"method": "r²SCAN", "program": "dft", "energy_above_hull_meV_per_atom": 6, "magnetic_order": "none"}, "notes_on_the_results": {"notes": ["The plasma frequency is 5.19 eV along b, 4.92 along c and 4.66 along a, with a root mean square of 4.93. On their own k-mesh, these sums have 0.45 states per eV and atom at the Fermi level.", "The resistivity times λ is 14.8 × 10⁻¹⁶ Ω m² along b, 16.2 along c and 17.3 along a, with a harmonic mean of 16.1.", "A check of the slopes at some points suggests that the interpolation makes the plasma frequency about 4% too low."]}, "run_times": {"this_property": ["r²SCAN single point with band energies, 21 runs (12 atoms, 135 k-points): from 14 s (bands at 48 k-points) to 1.9 min (bands at 2,100 k-points) on 16 vCPUs (AMD EPYC), summing to 22 min.", "BoltzTraP2, band interpolation and Boltzmann transport, 5 runs (12 atoms): from 6 s (7 bands, 48 irreducible k-points) to 23 s (8 bands, 2,002 irreducible k-points) on 4 vCPUs (Intel Xeon), summing to 54 s.", "BoltzTraP2, band interpolation and Boltzmann transport, 2 runs (12 atoms, 8 bands): 1.7 min (5,503 irreducible k-points) and 15 min (14,700 irreducible k-points) on 32 vCPUs (Intel Xeon).", "Together these used 15 vCPU-hours."]}}